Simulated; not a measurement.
{"formula": "GaAlAs2", "space_group": "R3m", "property": "point defect", "of": {"defect": "Mg on Ga's site"}, "method": {"name": "r²SCAN supercell at one k-point, searched from several starting structures in PBEsol, corrected for its size, and set against HSE06's band edges", "program": "VASP 6.6.1, with our DFT code for the band edges and the permittivity, and pydefect 0.10.1 for the correction", "known_error": "Twenty-four acceptors' levels were 0.26 eV from measured ones on average, and mostly too deep; formation energies were 0.5 eV off for Schottky and Frenkel pairs, nearly all in halides, and a like calculation of neutral oxygen vacancies was 0.8 eV off."}, "notes": ["Charges from +1 to −1 were calculated, in a supercell of 48 atoms whose images lie 10.6 Å apart. There, at one mean-value k-point, away from Γ, VASP relaxed six defect structures with PBEsol, and then, with r²SCAN, the best at each charge that the defect held. A relaxation stops, often at its first step in the second functional, once it is predicted to gain under 4 meV more in the first or 8 meV in the second, and that gain is counted. One that runs out of steps may have up to 50 meV left. The size correction (after Kumagai and Oba) uses a static permittivity of 11.7 to 11.8 by axis.", "Only the nearest neighbours are listed, so longer bonds may be left out.", "The remaining notes are on the crystal's structure and ground state.", "The gap in r²SCAN is typically 20 to 30% too narrow, by our tests."], "structure": {"cell": {"a": 4.012, "c": 19.652}, "sites": [["Ga", "3a", 0, 0, 0], ["Al", "3a", 0, 0, 0.4995], ["As", "3a", 0, 0, 0.125], ["As", "3a", 0, 0, 0.6247]], "relaxed_in": "r²SCAN", "starting_structure": "a calculated one from the Materials Project"}, "values": {"host_band_gap_eV": 1.72, "stable_charges": [0, -1], "transition_levels": [{"charges": "0/-1", "above_valence_band_eV": 0.04, "below_conduction_band_eV": 1.67, "kind": "shallow acceptor"}], "formation_energy_with_fermi_level_at_valence_band_top_eV": {"0": 1.23, "-1": 1.27}, "formation_energy_with_fermi_level_in_mid_gap_eV": 0.41, "growth_for_these_energies": {"favours_the_defect": "most", "chemical_potentials_from_elements_at_0_K_eV": {"Mg": -1.28, "Ga": -0.85}, "in_equilibrium_with": ["solid AlAs from the Materials Project", "solid Mg₃As₂ from the Materials Project", "solid MgAs₄ from the Materials Project"]}}, "ground_state": {"method": "r²SCAN", "program": "our DFT code", "energy_above_hull_meV_per_atom": 3, "magnetic_order": "none"}, "notes_on_the_results": {"notes": ["Aligned by the mean electrostatic potential, HSE06's valence-band top lies 0.20 eV below r²SCAN's, and its conduction-band bottom 0.19 eV above r²SCAN's, whose gap is 1.32 eV with the supercell's settings. Unless it is said below, a deep level stays put while those edges move, so its depth changes by that edge's shift.", "The level (0/−1) is shallow: no deeper state of its hole was found by a search that began in PBEsol, and a hydrogen-like model with a calculated band mass of 0.43 free-electron masses binds it by roughly 0.042 eV.", "At a charge of −1, it has 4 As at 2.54 Å, where Ga had 4 As at 2.46 Å.", "These energies put the crystal 3 meV per atom above its competing phases of other formulas, which is within the functional's error, so it is taken as level with them, which narrows the chemical potentials' range or fixes them.", "With the Fermi level less than 0.45 eV below the conduction-band bottom its energy is below zero, so it would form until it had pushed the Fermi level back."]}, "run_times": {"this_property": ["Our DFT code, r²SCAN single point (4 atoms, 108 k-points): 4 s on 4 vCPUs (AMD EPYC).", "Our DFT code, HSE06 single point with band energies (4 atoms, 196 k-points, bands at 1 k-point): 27 s on 16 vCPUs (AMD EPYC).", "Our DFT code, r²SCAN single point with band energies (4 atoms, 196 k-points, bands at 4 k-points): 8 s on 4 vCPUs (AMD EPYC).", "Our DFT code, r²SCAN DFPT Γ-point phonons, permittivity and Born charges with their ground state (4 atoms, 256 k-points, 864-point k-mesh for the density and further k-points of its own for the field's response): 47 s on 4 vCPUs (AMD EPYC 9R45).", "pydefect, finite-size charge corrections, 5 runs: 2 s each on 4 vCPUs (AMD EPYC), summing to 10 s.", "Its runs, timed or not, include those on the perfect crystal, and any on an element, but not those behind its hull of competing phases."]}}